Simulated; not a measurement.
{"molecule": "dmp", "what": "The cross section and rate for the ionisation of 3-dimethylaminopropyl radical by electrons, with its polarisability, in the gas", "formula": "C5H12N", "smiles": "[CH2]CCN(C)C", "about": "Each species is calculated as one molecule in vacuum, in its lowest form found. Molecules are chosen to fill series, and some have never been made.", "method": {"structure": "The lowest form found of the neutral, a doublet, from starts that the learned potential OrbMol-v2 proposed. It was relaxed in ωB97X-D3(BJ), in PySCF.", "cross_section": "The binary-encounter-Bethe (BEB) model of Kim and Rudd (Phys. Rev. A 50, 3954), a formula with no fitted constant, on the binding and kinetic energies of Hartree–Fock orbitals from PySCF 2.15.1. Those are in def2-TZVP. The level with the largest share (94%) of the orbital that ωB97X-D3(BJ)'s ion lacks is moved to ωB97M-V's vertical ionisation energy, as is any that lies above that, and the others keep Hartree–Fock's energies, which are often too deep. The rates depend strongly on those levels, so they're rougher than the peak. It's the total over all the ions that a collision gives, but leaves out excitation followed by autoionisation. Orbitals of like energies are listed together.", "on_G₀W₀'s_levels": "The same sum, on ωB97X-D3(BJ)'s orbitals in that basis, with their binding energies from PySCF's G₀W₀ (density-fitted, by analytic continuation), and with no level moved. Each estimates a band of the photoelectron spectrum, without spin–orbit coupling, though beyond about 20 eV a real band often breaks up into satellites. Levels that DFT puts deeper than 40 eV only keep DFT's energies, and are marked so. A level's make-up is Löwdin's, in the free atoms' orbitals. Each spin has levels of its own, which only roughly stand for the ion's multiplets.", "dipole_and_polarisability": "ωB97M-V without its VV10 term, in PySCF, with all electrons in x2c-TZVPPall and diffuse functions. The polarisability is the electronic part alone, from the dipole in small static fields."}, "checks_against_measurements": ["On 13 measured peak cross sections of main-group molecules (etchants, CO2 and halides of Si, Ga, Ge and Sn), BEB on Hartree–Fock's levels is off by a mean of 1.54 Å² (20.6%), and it misses the limits that were set beforehand (20% in values, 50% in their differences, and 85% of those with the right sign). Its mean signed error is -9.8%, and its largest is 3.71 Å². Its differences between related molecules are 38% off, and 10 of the 11 that are clearly not zero have the right sign. On those 13, BEB on G₀W₀'s levels is off by 22.7%, and misses the limits too. On 7 more (alcohols, oxides of nitrogen and C2H2), which are too few to judge, the two are off by 12.5% and 20.6%, or 16.1% and 19.5% with a rough value for SiMe4.", "The rates, and the cross sections away from the peak, aren't checked.", "On 240 measured photoelectron bands up to 20 eV, of 50 small closed-shell molecules with no metal (matched in order), G₀W₀ is off by a mean of 0.24 eV (1.6%) and at most 1.0 eV, which passes the limit of 3% that was set beforehand. On 58 measured first bands of closed shells, many with heavy atoms, G₀W₀ is off by a mean of 0.15 eV (1.3%) and at most 0.5 eV, which passes the limit of 3% that was set beforehand. Radicals' aren't checked.", "On 16 measured polarisabilities (of hydrides, halides, three metallocenes and OsO4), ωB97M-V is off by a mean of 0.31 Å³ (3.6%), which passes the limit of 6% that was set beforehand, as do its trends. It had no case like this one, so this counts as unchecked."], "vertical_ionisation_energy_eV": {"ωB97M-V": 7.97, "PBE0-D3(BJ)": 7.77, "r²SCAN-D4": 7.6, "B2GP-PLYP-D3(BJ)": 8.06, "CCSD(T)": 8.09}, "Hartree–Fock_orbitals_[binding_eV,kinetic_eV,electrons]": [[9.3, 34.7, 1, "moved to the ionisation energy"], [9.7, 42.0, 2], [12.9, 35.3, 3], [13.2, 33.7, 1], [13.6, 34.8, 2], [13.9, 31.2, 2], [14.5, 28.6, 3], [14.7, 28.4, 1], [15.2, 30.7, 1], [15.5, 31.1, 1], [15.9, 27.5, 2], [16.8, 31.0, 2], [17.6, 27.2, 4], [20.4, 34.2, 1], [20.8, 35.9, 1], [22.1, 36.6, 1], [22.8, 36.7, 1], [24.6, 37.8, 1], [25.6, 37.1, 3], [28.3, 37.1, 2], [33.4, 45.8, 2], [305.7, 435.9, 10], [423.0, 601.9, 2]], "BEB_cross_section_Å²": {"8 eV": 0.00278, "10 eV": 0.262, "12 eV": 0.716, "15 eV": 1.78, "20 eV": 4.95, "30 eV": 10.0, "50 eV": 14.4, "70 eV": 15.4, "100 eV": 15.1, "200 eV": 12.0, "500 eV": 7.05, "1000 eV": 4.27}, "its_peak": {"eV": 76, "Å²": 15.4}, "BEB_rate_coefficient_for_Maxwellian_electrons_m³_per_s": {"kT = 2 eV": {"value": 4.1e-16, "with_the_methods'_highest_and_lowest_ionisation_energies": [4e-16, 4.8e-16]}, "kT = 3 eV": {"value": 2.9e-15, "with_the_methods'_highest_and_lowest_ionisation_energies": [2.9e-15, 3.2e-15]}, "kT = 5 eV": {"value": 1.9e-14, "with_the_methods'_highest_and_lowest_ionisation_energies": [1.8e-14, 1.9e-14]}, "kT = 10 eV": {"value": 1e-13, "with_the_methods'_highest_and_lowest_ionisation_energies": [1e-13, 1e-13]}}, "on_G₀W₀'s_levels": {"G₀W₀_levels_[binding_eV,kinetic_eV,electrons,make-up]": [[8.3, 33.5, 1, "82% C 2p"], [8.6, 43.8, 2, "64% N 2p, 22% H 1s"], [12.1, 37.0, 2, "64% C 2p, 26% H 1s"], [12.4, 33.6, 2, "54% C 2p, 36% H 1s"], [12.9, 35.6, 2, "63% C 2p, 25% H 1s"], [13.2, 32.0, 2, "56% C 2p, 36% H 1s"], [13.8, 29.2, 4, "59% C 2p, 36% H 1s"], [14.4, 31.8, 2, "57% C 2p, 26% H 1s"], [14.9, 28.0, 2, "62% C 2p, 30% H 1s"], [15.7, 31.9, 2, "56% C 2p, 21% H 1s"], [16.3, 27.0, 3, "56% C 2p, 23% H 1s"], [16.3, 29.1, 1, "55% C 2p, 23% H 1s"], [18.8, 36.2, 2, "34% H 1s, 30% C 2p"], [20.0, 37.4, 1, "31% H 1s, 30% C 2s"], [20.4, 37.5, 1, "31% C 2s, 31% H 1s"], [22.1, 39.0, 2, "47% C 2s, 26% H 1s"], [22.9, 37.6, 2, "46% C 2s, 30% H 1s"], [24.7, 37.9, 2, "60% C 2s, 21% H 1s"], [28.5, 46.5, 2, "40% N 2s, 29% C 2s"], [279.8, 435.5, 10, "99% C 1s", "DFT's"], [391.9, 601.4, 2, "100% N 1s", "DFT's"]], "BEB_cross_section_Å²": {"10 eV": 0.388, "12 eV": 0.895, "15 eV": 2.41, "20 eV": 6.15, "30 eV": 11.8, "50 eV": 16.4, "70 eV": 17.3, "100 eV": 16.8, "200 eV": 13.2, "500 eV": 7.7, "1000 eV": 4.65}, "its_peak": {"eV": 73, "Å²": 17.3}, "BEB_rate_coefficient_for_Maxwellian_electrons_m³_per_s": {"kT = 2 eV": 5.4e-16, "kT = 3 eV": 3.8e-15, "kT = 5 eV": 2.3e-14, "kT = 10 eV": 1.2e-13}, "agreement": "Its first level, at 8.27 eV, is 4% above ωB97M-V's vertical ionisation energy. Its peak is 12% above that on Hartree–Fock's levels, and its rate at kT = 3 eV is 28% above theirs."}, "in_ωB97M-V": {"dipole_moment_D": 0.82, "mean_polarisability_Å³": 11.2}, "atoms_in_ωB97X-D3(BJ)_Å": "C 0.000 0.000 0.000; C -0.512 -1.391 0.160; C -1.109 -1.675 1.540; N -2.158 -0.740 1.931; C -2.526 -0.926 3.323; C -3.324 -0.814 1.069; H 0.627 0.265 -0.856; H -0.346 0.793 0.668; H 0.298 -2.122 -0.020; H -1.260 -1.619 -0.627; H -1.478 -2.726 1.570; H -0.307 -1.599 2.292; H -3.271 -0.170 3.619; H -2.959 -1.932 3.524; H -1.641 -0.803 3.966; H -3.789 -1.825 1.062; H -3.060 -0.548 0.035; H -4.082 -0.093 1.414", "run_times": ["ωB97X-D3(BJ) relaxations of a neutral species, with its vibrations, and its single points in four functionals and with spin–orbit coupling, and its ions at that structure, its Hartree–Fock orbitals and its dipole in small fields, in PySCF (18 atoms): 640 s on 8 vCPUs (AMD EPYC).", "ωB97X-D3(BJ) single points of a neutral and its cation, with the neutral's Hartree–Fock orbitals and G0W0 levels, in PySCF (18 atoms): 89 s on 4 vCPUs (AMD EPYC)."]}